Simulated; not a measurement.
{"formula": "AgAu2SnTe4", "space_group": "I-42m", "property": "optical response and colour of a metal", "method": {"name": "r²SCAN+rVV10", "program": "dft", "known_error": "In our tests on 21 metals, its reflectance near 633 nm missed the measured one by 4 percentage points in the median, but by 19 to 28 in copper, TiN and AuAl₂, and in an earlier test by 38 in VN."}, "notes": ["The spectrum is that of independent particles, without local fields or spin–orbit coupling. The free electrons' damping isn't calculated, but taken as 0.1 eV. The transitions between bands are smeared by 0.1 eV, and their lifetimes, which would smooth peaks and dips, are left out.", "A reflectance is a flat surface's at normal incidence, and the colour is that of its mirror reflection in daylight. They and ε are means over polarisations. The film is free-standing and has that mean ε, and the sunlight is AM1.5G. The sphere is far smaller than the wavelength, and a value for a range is a mean over photon energy. The dip is the lowest clear local minimum from 390 to 750 nm, and its place is only rough.", "r²SCAN+rVV10 puts the filled d bands of Au too high, so any transitions from them begin too low, in a true metal by some tenths of an eV.", "The lowest plasmon is taken as the first energy at which ε₁ rises through zero with an ε₂ under 2, or under 5 if that zero is sharp. The strongest peak of energy loss can lie far higher. Over 8 eV ε₁ often grazes zero, so the plasmon can be many eV wide, and another zero could have counted. Its energy hasn't been tested against measurement."], "values": {"unscreened_plasma_energy_of_free_electrons_eV": 3.08, "least_unscreened_plasma_energy_over_polarisations_eV": 2.96, "polarisation_of_plasmon_and_onset": "none, as they are those of the mean ε", "lowest_plasmon_eV": 12.39, "interband_onset_eV": null, "reflectance_percent": {"450 nm": 32, "550 nm": 27, "633 nm": 25, "650 nm": 26}, "permittivity_at_633_nm": {"ε1": 4.5, "ε2": 5.3}, "dip_in_reflectance": {"wavelength_nm": 610, "reflectance_percent": 25}, "interband_ε2": {"0.5 eV": 2.8, "0.75 eV": 6.9, "1 eV": 14, "1.25 eV": 9.9, "1.5 eV": 8.3, "2 eV": 5.0, "3 eV": 8.5, "5 eV": 8.0}, "colour_CIELAB": {"L*": 59, "a*": -2, "b*": -8, "C*": 8}, "sunlight_absorbed_by_an_opaque_piece_percent": 65, "daylight_through_a_10_nm_film_percent": 55, "width_of_hyperbolic_range_eV": 0.0, "absorption_of_a_small_sphere_in_water_um2_per_um3": {"400 to 700 nm": 13, "700 to 1350 nm": 11}, "mean_interband_ε2_from_800_to_2500_nm": 8.8}, "structure": {"cell": {"a": 6.302, "c": 12.692}, "sites": [["Ag", "2a", 0, 0, 0], ["Au", "4d", 0, 0.5, 0.25], ["Sn", "2b", 0, 0, 0.5], ["Te", "8i", 0.2456, 0.2456, 0.1303]], "relaxed_in": "r²SCAN+rVV10", "starting_structure": "a calculated one from the Alexandria database"}, "ground_state": {"method": "r²SCAN+rVV10", "program": "dft", "energy_above_hull_meV_per_atom": 89, "magnetic_order": "none"}, "notes_on_the_results": {"notes": ["The free electrons' plasma energy is 3.08 eV (3.1 across c and 3.0 along c). The mean ε₁ first rises through zero at 0.72 eV, but with an ε₂ of 8.7 that is too damped to count as a plasmon. The lowest zero that is sharp, or has little loss, is the plasmon at 12.39 eV.", "Up to 8 eV, the mean ε₂ of the transitions between bands has local peaks of 14 at 1.0 eV, 9.2 at 2.6 eV and 10 at 4.0 eV. It is already over 1 at 0.3 eV, the lowest energy that is looked at, so no onset is given. A clear window, in which it stays under 1 just above the plasmon, is looked for only where the plasmon lies under 5 eV.", "At 633 nm, depending on the polarisation, it reflects 24% across c and 27% along c, a contrast of 2 points by the unrounded values.", "Between 0.5 and 5 eV, a small sphere of it in water absorbs with its most prominent peak at 1.72 eV, where its cross-section for each volume is 14 μm² per μm³ and ε is 2.4 + 8.5i for the polarisation that absorbs most. By 5 eV that cross-section has risen further, to 44. The sphere's plasmon needs ε₁ near −3.5 and a small ε₂.", "From 1.07 eV to 1.17 eV, ε₁ is negative for one polarisation and positive for another, and that is the widest of several such stretches. But to count as hyperbolic it has to be larger in size than ε₂ in both, and no such range is 0.05 eV wide. Within that stretch it comes nearest at 1.12 eV, where ε is −0.38 + 12i across c and 5.1 + 14i along c."]}, "run_times": {"this_property": ["r²SCAN+rVV10 single point with independent-particle optics (8 atoms, 245 k-points, 136 bands, k·p interpolation between the k-points): 93 s on 4 vCPUs (AMD EPYC)."]}}